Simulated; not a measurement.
{"formula": "SrAu3Al4", "space_group": "P4/mmm", "property": "Bader charges", "method": {"name": "r²SCAN, with Bader's analysis of the density", "program": "our DFT code", "known_error": "In our tests on over 100 crystals, our DFT code's and VASP's mean charges of an element differed by 0.01 e in the median, and by about 0.3 e at most, in perchlorates, where our DFT code's match a calculation with all the electrons."}, "notes": ["Sites are numbered by element in the order of the structure's list, and are given only where an element's atoms differ by 0.05 e or more.", "A Bader charge is not an oxidation state: in a salt it's usually smaller, and in an alloy it also counts how the atoms share the space.", "Our own script averages the atoms' charges, and gives any maximum of the density on a bond between two like atoms of a non-metal or metalloid to those atoms.", "Electrons between the atoms, as in an electride, count as an atom's unless the density has a maximum there.", "The values leave out spin–orbit coupling."], "values": {"mean_charges_e": {"Sr": 1.43, "Au": -2.78, "Al": 1.73}, "charges_of_unlike_sites_e": {"Au1": -3.66, "Au2": -2.34}, "mean_basin_volumes_Å3": {"Sr": 18.7, "Au": 35.7, "Al": 8.8}}, "structure": {"cell": {"a": 4.295, "c": 8.737}, "sites": [["Sr", "1a", 0, 0, 0], ["Au", "1b", 0, 0, 0.5], ["Au", "2h", 0.5, 0.5, 0.1647], ["Al", "4i", 0, 0.5, 0.3312]], "relaxed_in": "r²SCAN", "starting_structure": "a calculated one from the Alexandria database"}, "ground_state": {"method": "r²SCAN", "program": "our DFT code", "energy_above_hull_meV_per_atom": 0, "magnetic_order": "none"}, "run_times": {"this_property": ["Our DFT code, r²SCAN single point with Bader charges (8 atoms, 512 k-points): 20 s on 4 vCPUs (AMD EPYC)."]}}